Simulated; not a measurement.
{"formula": "MgPt3In5", "space_group": "C2/c", "property": "orbital make-up of the electronic states", "method": {"name": "r²SCAN, with Löwdin's projections of the states", "program": "our DFT code", "known_error": "In our tests on 61 crystals, our DFT code and VASP agreed within 0.05 eV on a centre and 1 point on a share nine times in ten, but another choice of orbitals often changes a share by 10 to 60% of itself, and typically moves a centre by 0.1 eV, or by 0.3 for an early metal's d and 0.7 for a metal's p."}, "notes": ["Our DFT code projects the states on free atoms' orbitals, made orthogonal by Löwdin's method, and our own script averages over energy, so counts and shares are approximate.", "A shell's centre is the mean energy of the middle 80% of its filled states, over all its element's atoms, and its marks are the means around their 10% and 90% points. Its count includes its share of the bonds, so a formally empty shell has one too.", "Energies are from the Fermi level, and states are counted down to −12 eV, or −17 for In 5s and In 5p. A shell may have gaps between its marks, so its centre is a mean and needn't be a level. Weight in a distant band can pull a mark far out, and the centre too.", "Densities of states are of both spins, and are converged to about 5%, except beside narrow peaks and in dips. Those at the Fermi level are averaged over about 0.1 eV, so beside a steep edge they take in its tail.", "The rest of the states lies in shells that aren't named, such as most elements' outer s, or in no orbital, as between the atoms. Most metals' empty p shells aren't projected on, so their neighbours' counts and shares take in part of that weight.", "These states are calculated without spin–orbit coupling, which would split In 5p and Pt 5d."], "structure": {"cell": {"a": 14.252, "b": 6.388, "c": 9.019, "beta": 108.45}, "sites": [["Mg", "4e", 0, 0.2516, 0.25], ["Pt", "4a", 0, 0, 0], ["Pt", "8f", 0.1671, 0.4995, 0.8335], ["In", "4e", 0, 0.7498, 0.25], ["In", "8f", 0.165, 0.25, 0.5803], ["In", "8f", 0.1649, 0.2516, 0.0845]], "relaxed_in": "r²SCAN", "starting_structure": "a calculated one from the Alexandria database"}, "values": {"filled_shells": {"Pt 5d": {"electrons_per_atom": 9.1, "centre_eV": -3.42, "lower_mark_eV": -4.7, "upper_mark_eV": -2.3}, "In 5s": {"electrons_per_atom": 1.2, "centre_eV": -5.81, "lower_mark_eV": -8.6, "upper_mark_eV": -1.5}, "In 5p": {"electrons_per_atom": 2.0, "centre_eV": -3.45, "lower_mark_eV": -7.3, "upper_mark_eV": -0.5}}, "states_at_the_fermi_level_per_eV_per_atom": 0.42, "mean_states_per_eV_per_atom_in_ranges_from_the_fermi_level": {"−1.5 to 0 eV": 0.38, "−0.3 to 0 eV": 0.39, "0 to 0.3 eV": 0.37, "0 to 1.5 eV": 0.33}, "shares_at_the_fermi_level_percent": {"In 5p": 59, "Pt 5d": 18, "In 5s": 10, "the rest": 12}, "states_at_the_fermi_level_per_eV_per_atom_of_its_element": {"Pt 5d": 0.23, "In 5s": 0.079, "In 5p": 0.45}}, "ground_state": {"method": "r²SCAN", "program": "our DFT code", "energy_above_hull_meV_per_atom": 0, "magnetic_order": "none"}, "notes_on_the_results": {"notes": ["Within 1.5 eV of the Fermi level the density of states, per eV and atom and averaged over about 0.1 eV, is highest (0.44) at −0.75 eV. Within 1.5 eV of the Fermi level it is lowest (0.27) at the upper end of that range."]}, "run_times": {"this_property": ["Our DFT code, r²SCAN single point with density of states (18 atoms, 144 k-points, 1,152-point k-mesh for the density of states): 2.7 min on 16 vCPUs (Intel Xeon)."]}}